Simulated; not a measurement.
{"formula": "C20H24N4O8", "space_group": "P-1", "property": "relaxed structure and formation energy", "method": {"name": "r²SCAN+rVV10", "program": "dft", "known_error": "On molecular and organic crystals with hydrogen in our tests, none with a Hubbard U, it put 14 formation energies 0.1 eV per atom below their measured enthalpies, and made volumes 5% too small, on average. Its competing phases and elements may have used any of our builds. Put on one zero, their energies agreed within 0.13 meV per atom in nine of ten, but about one magnetic run in fifty ended in another state."}, "notes": ["The hull is built from a list of measured and predicted phases of these elements, in the same method. Most of those were relaxed by a learned potential and then loosely by DFT, which in a few left the potential's cell as it was.", "The formation energy leaves out zero-point energy, which matters with so much hydrogen, and in our tests those of compounds rich in N–H bonds lay 0.06 to 0.19 eV per atom below their measured enthalpies.", "The cohesive energy is relative to free atoms, and not to free molecules.", "An organic compound can lie far above the hull and still keep, since its bonds change only over high barriers.", "The groups are judged by their atoms' distances, and leave out bonds to metals.", "A label such as C1 counts that element's sites, in the structure's order.", "The formation energy is relative to graphite, H₂ molecules, O₂ molecules and N₂ molecules.", "Our list of phases has no other structure of this formula, so none was compared."], "caution": "Some of these results are doubtful; see the notes after them.", "values": {"formation_energy_eV_per_atom": -0.376, "energy_above_hull_meV_per_atom": 167, "cohesive_energy_eV_per_atom": 4.88, "band_gap_eV": 1.84, "gap_is_direct": false, "least_direct_gap_eV": 2.0, "density_g_per_cm3": 1.5, "volume_Å3_per_atom": 8.87, "magnetic_order": "none", "covalent_groups_of_non_metals_per_formula_unit": {"C6H9N2": 2, "C4H2O4": 1, "C4H4O4": 1}, "dimensions_of_bonding": 0, "is_polar": false, "nearest_neighbours_Å": {"H–N": 1.02, "H–O": 1.02, "C–H": 1.08, "C–O": 1.22, "C–N": 1.32, "C–C": 1.33}, "neighbours": {"C1": "3 C (1 at 1.37, 1 at 1.41 and 1 at 1.49 Å)", "C2, C3, C7 and C9": "1 H at 1.08 to 1.09 Å and 2 C at 1.33 to 1.49 Å (C–C–C 119 to 123°)", "C4": "1 H at 1.08 Å, 1 N at 1.36 Å and 1 C at 1.37 Å (N–C–C 121°)", "C5 and C8": "2 O at 1.22 to 1.32 Å (124 to 125° apart) and 1 C at 1.49 Å", "C6": "3 H (2 at 1.09 and 1 at 1.10 Å) and 1 C at 1.49 Å", "C10": "2 N at 1.32 and 1.35 Å and 1 C at 1.41 Å", "H1, H2, H3, H4, H7, H8, H9 and H10": "1 C at 1.08 to 1.10 Å", "H5 and H6": "1 N at 1.02 to 1.03 Å, facing 1 O at 1.78 to 1.87 Å (N–H···O 154 to 179°)", "H11": "1 N at 1.05 Å, facing 1 O at 1.69 Å (N–H···O 175°)", "H12": "1 O at 1.02 Å, facing 1 O at 1.52 Å (O–H···O 174°)", "O1, O2 and O3": "1 C at 1.22 to 1.28 Å", "O4": "1 H at 1.02 Å and 1 C at 1.32 Å", "N1": "2 H at 1.02 and 1.03 Å (119° apart) and 1 C at 1.32 Å", "N2": "1 H at 1.05 Å and 2 C at 1.35 and 1.36 Å (C–N–C 123°)"}, "lowest_mixture_of_other_formulas": [{"formula": "C", "share_of_atoms": 0.339}, {"formula": "(NH4)2CO3·H2O", "space_group": "Pnma", "share_of_atoms": 0.304, "formation_energy_eV_per_atom": -0.855, "structure_is_from": "OQMD"}, {"formula": "NH3·H2O", "space_group": "Pbca", "share_of_atoms": 0.25, "formation_energy_eV_per_atom": -0.675}, {"formula": "H2O", "space_group": "R-3", "share_of_atoms": 0.107, "formation_energy_eV_per_atom": -1.067, "structure_is_from": "the Materials Project"}], "energy_above_that_mixture_meV_per_atom": 167}, "structure": {"cell": {"a": 3.851, "b": 9.318, "c": 13.91, "alpha": 93.47, "beta": 93.93, "gamma": 92.38}, "sites": [["C", "2i", 0.0047, 0.3973, 0.1649], ["C", "2i", 0.0741, 0.0194, 0.5439], ["C", "2i", 0.0939, 0.2767, 0.2168], ["C", "2i", 0.1339, 0.5291, 0.2035], ["C", "2i", 0.1725, 0.172, 0.5762], ["C", "2i", 0.2069, 0.6197, 0.9295], ["C", "2i", 0.3105, 0.2897, 0.2992], ["C", "2i", 0.436, 0.0848, 0.8778], ["C", "2i", 0.4442, 0.0075, 0.0442], ["C", "2i", 0.448, 0.4272, 0.3342], ["H", "2i", -0.0118, 0.1706, 0.1909], ["H", "2i", 0.0742, 0.6295, 0.1718], ["H", "2i", 0.0587, 0.6712, 0.9854], ["H", "2i", 0.1336, 0.9379, 0.5944], ["H", "2i", 0.2407, 0.4474, 0.5656], ["H", "2i", 0.2405, 0.6346, 0.5531], ["H", "2i", 0.2836, 0.5156, 0.9529], ["H", "2i", 0.2643, 0.0901, 0.0614], ["H", "2i", 0.381, 0.1973, 0.3385], ["H", "2i", 0.4416, 0.6877, 0.925], ["H", "2i", 0.452, 0.6433, 0.3105], ["H", "2i", 0.4376, 0.0963, 0.7384], ["O", "2i", 0.0835, 0.2703, 0.5237], ["O", "2i", 0.2726, 0.1926, 0.8917], ["O", "2i", 0.3516, 0.194, 0.6568], ["O", "2i", 0.5239, 0.0339, 0.7924], ["N", "2i", 0.3265, 0.5502, 0.5896], ["N", "2i", 0.3443, 0.5417, 0.286]], "relaxed_in": "r²SCAN+rVV10", "before_relaxation": {"source": "a measured one from the Crystallography Open Database", "space_group": "P-1", "cell": {"a": 4.037, "b": 9.314, "c": 14.008, "alpha": 94.03, "beta": 95.06, "gamma": 90.9}, "sites": [["C", "2i", 0.0049, 0.407, 0.1705], ["C", "2i", 0.0692, 0.0197, 0.544], ["C", "2i", 0.1033, 0.2836, 0.2188], ["C", "2i", 0.1323, 0.5369, 0.2097], ["C", "2i", 0.1751, 0.1719, 0.5748], ["C", "2i", 0.2169, 0.6056, 0.9215], ["C", "2i", 0.3238, 0.2933, 0.2989], ["C", "2i", 0.422, 0.0839, 0.8785], ["C", "2i", 0.455, 0.0096, 0.0444], ["C", "2i", 0.4578, 0.43, 0.3352], ["H", "2i", 0.0155, 0.1938, 0.1952], ["H", "2i", 0.0689, 0.6205, 0.1811], ["H", "2i", 0.1001, 0.6517, 0.9716], ["H", "2i", 0.1014, 0.9499, 0.588], ["H", "2i", 0.2404, 0.4662, 0.5712], ["H", "2i", 0.2451, 0.6241, 0.5605], ["H", "2i", 0.2803, 0.5112, 0.9388], ["H", "2i", 0.3111, 0.0833, 0.059], ["H", "2i", 0.3853, 0.211, 0.3294], ["H", "2i", 0.4123, 0.6617, 0.9131], ["H", "2i", 0.4236, 0.63, 0.313], ["H", "2i", 0.4257, 0.0849, 0.7522], ["O", "2i", 0.1008, 0.2691, 0.5205], ["O", "2i", 0.2708, 0.1933, 0.8935], ["O", "2i", 0.344, 0.1934, 0.6561], ["O", "2i", 0.4966, 0.0317, 0.7931], ["N", "2i", 0.316, 0.5512, 0.5901], ["N", "2i", 0.3508, 0.5462, 0.29]]}}, "measured": ["Measured at 100 K: a = 4.037 Å, b = 9.314 Å, c = 14.008 Å, α = 94.03°, β = 95.06° and γ = 90.90° (Hemamalini and Fun, Acta Crystallographica E, 2010; COD 2226952). The relaxed volume is 5.1% smaller. In the measured cell, the relaxed fractional coordinates put every atom but H within 0.18 Å of its measured place, and every H within 0.32 Å. A measured place of H is often rough, above all where it was found with X-rays, which hardly see H and put it too near the atom that it is bonded to."], "notes_on_the_results": {"notes": ["DFT reaches this structure both by itself and after a learned potential has taken the relaxation's first steps. No distortion of lower symmetry was looked for, except any that an order of spins or orbitals brings, so the crystal may be unstable against one.", "Its volume ends 5% smaller than in the measured structure from which it began. The calculation leaves out thermal and zero-point expansion.", "The strongest bonds, judged by their lengths, form separate C₆H₉N₂, C₄H₄O₄ and C₄H₂O₄ groups, and the shortest contact between those is H–O at 1.52 Å. Between atoms other than H it is O–O at 2.55 Å.", "No moments survive from a start with parallel spins.", "The band gap is indirect, from the zone-boundary point k = (0.5, 0, 0) to Γ. The least direct gap lies at the zone-boundary point k = (0.5, 0, 0). Here k is in the reciprocal axes of the conventional cell.", "In our tests on crystals of molecules, so narrow a gap in r²SCAN+rVV10 was typically 25 to 40% narrower than HSE06's, which may itself be too narrow."]}, "run_times": {"relaxation_and_ground_state": ["The learned potential PET-MAD, first guess at the structure, which DFT may not use (56 atoms): 33 s on 4 vCPUs (AMD EPYC).", "r²SCAN+rVV10 single point, 2 runs (56 atoms, 20 k-points, spin-polarised): 6 to 8 s each on 16 vCPUs (AMD EPYC).", "r²SCAN+rVV10 relaxation, 5 runs (56 atoms): from 6 s (20 k-points, 2 steps) to 32 s (16 k-points, 11 steps) on 16 vCPUs, summing to 83 s.", "r²SCAN+rVV10 single point with band energies, 3 runs (56 atoms, 20 k-points): from 10 s (bands at 112 k-points) to 24 s (bands at 45 k-points) on 16 vCPUs, summing to 48 s.", "Together these used 41 vCPU-minutes."]}}